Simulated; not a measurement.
{"formula": "Au2InSn2", "space_group": "P2_1/m", "property": "Mössbauer parameters", "of": {"nucleus": "197Au"}, "method": {"name": "r²SCAN", "program": "dft", "known_error": "Those of linear gold(I) were 11 to 38% too small, and those of square-planar gold(III) up to 1.9 mm/s off, most of all where the measured one is near zero."}, "notes": ["Spin–orbit coupling is left out, which can move the gradients at and beside Au, In and Sn. In our tests it moved some heavy elements' by next to nothing, and Bi's in Bi₂Se₃ by over half.", "Where the asymmetry is near 1, the signs and Vzz's axis say little.", "The line was fitted to shifts from −1.47 to +2.45 mm/s, so one outside that range may be further off."], "structure": {"cell": {"a": 5.415, "b": 4.032, "c": 11.056, "beta": 101.92}, "sites": [["Au", "2e", 0.0353, 0.25, 0.1828], ["Au", "2e", 0.3593, 0.25, 0.5544], ["In", "2e", 0.8979, 0.25, 0.6258], ["Sn", "2e", 0.2509, 0.25, 0.9702], ["Sn", "2e", 0.568, 0.25, 0.2669]], "relaxed_in": "r²SCAN", "starting_structure": "a calculated one from the Alexandria database"}, "values": {"sites": {"Au1": {"isomer_shift_mm_per_s": null, "quadrupole_splitting_mm_per_s": 0.82, "Vzz_1e21_V_per_m2": 7.1, "asymmetry": 0.77, "Vzz_axis": "along b"}, "Au2": {"isomer_shift_mm_per_s": null, "quadrupole_splitting_mm_per_s": 0.95, "Vzz_1e21_V_per_m2": 8.07, "asymmetry": 0.85, "Vzz_axis": "at 80° to its shortest bond (to In)"}}}, "ground_state": {"method": "r²SCAN", "program": "dft", "energy_above_hull_meV_per_atom": 65, "magnetic_order": "none"}, "notes_on_the_results": {"notes": ["The parameters are for atoms at rest. Velocities are for the γ ray of 77.3 keV. The splitting has the sign of eQVzz, for the ground level's tabulated quadrupole moment Q of +547 mb (Stone, IAEA, INDC(NDS)-0833, 2021). A site's number counts its element's sites in the structure's order.", "At Au1 the isomer shift comes out as +3.98 mm/s.", "At Au2 the isomer shift comes out as +3.84 mm/s.", "By Löwdin's projections in the DFT code, Au1's d orbitals hold 9.60 electrons, and dxy + dx²−y² − (dxz + dyz)/2 − dz² is −0.05, with z along the axis of Vzz; Au2's d orbitals hold 9.63 electrons, and dxy + dx²−y² − (dxz + dyz)/2 − dz² is 0.00, with z along the axis of Vzz. These counts move charge from anions to cations, so they compare only between sites with like neighbours, and to about 0.03 electron. A positive imbalance makes Vzz more positive, but uneven p orbitals, which aren't counted, often outweigh it.", "The isomer shift is against a source in Pt, from the density at the nucleus by a straight line that is fitted to the measured shifts of 12 sites. It misses those by nearly a fifth of their range, so the shift isn't given as a value."]}, "run_times": {"this_property": ["r²SCAN single point with electric field gradients (10 atoms, 1,716 k-points): 34 s on 16 vCPUs (Intel Xeon).", "r²SCAN single point with electric field gradients on a coarser k-mesh as a check (10 atoms, 768 k-points): 1.8 min on 4 vCPUs (Intel Xeon).", "r²SCAN single point (10 atoms, 378 k-points): 46 s on 16 vCPUs (Intel Xeon).", "Together these used 29 vCPU-minutes."]}}